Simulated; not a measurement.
{"formula": "Sr(OH)2·H2O", "space_group": "Pmc2_1", "property": "lattice thermal conductivity", "of": {"temperature_K": 600}, "method": {"name": "the phonons' Boltzmann equation with three-phonon, four-phonon and isotope scattering, and wave-like tunnelling between branches, on forces from r²SCAN+rVV10", "program": "The DFT code, phono3py 4.13 and FourPhonon 1.3, with our own scripts for the force constants", "known_error": "In our tests near 300 K, some in PBEsol, crystals that were too anharmonic for this method or had imaginary modes came out at 0.3 to 4 times the measured value."}, "notes": ["The crystal is taken as perfectly ordered, and any mixing of its elements on one kind of site, as in a solid solution, would usually lower the conductivity, and greatly if their masses differ widely.", "An element's sites are numbered in the order in which the structure lists them.", "Wavevectors q are in the reciprocal axes of the conventional cell.", "The remaining notes are on the crystal's structure and ground state.", "The gap in r²SCAN+rVV10 is typically 20 to 30% too narrow, by our tests."], "caution": "Some of these results are doubtful; see the notes after them.", "structure": {"cell": {"a": 3.646, "b": 6.117, "c": 6.578}, "sites": [["Sr", "2a", 0, 0.1317, 0], ["O", "2a", 0, 0.2837, 0.3767], ["O", "2b", 0.5, 0.0632, 0.7162], ["O", "2b", 0.5, 0.4426, 0.011], ["H", "2b", 0.5, 0.2029, 0.648], ["H", "2b", 0.5, 0.4696, 0.1556], ["H", "4c", 0.2091, 0.3766, 0.4245]], "relaxed_in": "r²SCAN+rVV10", "starting_structure": "a calculated one from the Materials Project"}, "values": {"conductivity_W_per_m_K": null}, "ground_state": {"method": "r²SCAN+rVV10", "program": "dft", "energy_above_hull_meV_per_atom": 0, "magnetic_order": "none"}, "notes_on_the_results": {"notes": ["The conductivity isn't settled, since in displacements as large as thermal motion's at 600 K the cubic forces are 30.9% of the harmonic ones, and we trust force constants of the lattice at rest only up to 30%. The fitted force constants give no imaginary phonon.", "Its phonons' widths are on average 45.7% of their frequencies, counting none as over 100%, where we trust this perturbation theory only up to 8%. Without four-phonon scattering, whose calculated rates are unsure once they are so high, the mean width would be 9.0%. Much of the heat would pass by tunnelling between modes, which this method overestimates in a crystal of weakly bound layers, chains or molecules. The solution itself came to 2.38 W/(m K), as a mean over directions. That and the figures below may be far off, and count as no values. In our tests, crystals that were too anharmonic mostly came out at 0.4 to 0.9 times their measured conductivities, but CuI at 4 times. The force constants were fitted to the forces in 86 randomly displaced supercells, with Born charges found by perturbation theory with r²SCAN.", "By direction, the solution came to 1.70 W/(m K) along a, 2.07 along b and 3.36 along c. The lowest isn't settled, since much of it is tunnelling between modes, which this method overestimates across weakly bound layers or chains.", "The heat capacity is 3.27 MJ/(m³ K). In displacements as large as classical thermal motion's, the cubic forces are 31% of the harmonic ones. The strongest bonds set that figure, which says little of a loosely held atom. Over all the modes, most of which carry little heat, the phonons' widths are on average 45.7% of their frequencies, and would be 9.0% without four-phonon scattering. Four-phonon collisions make 55% of the scattering of those that carry the heat.", "Half of the heat is carried by phonons below 59 cm⁻¹, and nine tenths below 209, in a spectrum that reaches 3776 and whose widest gap runs from 1763 to 2876. Half is carried by free paths of over 2.3 nm, in modes that hold 0.64% of the heat capacity. Half is carried by phonons that are faster than 2.5 km/s, and half by those that live longer than 0.88 ps. These medians follow whichever modes still carry the heat, so more scattering can raise them.", "By frequency, in steps of 50 cm⁻¹ from zero, the shares of the heat are 39, 34, 12, 4, 3, 3 and 1%, with 4% above 350. By branch, counted from the lowest at each wavevector, the first 6 carry 18, 25, 31, 4, 5 and 2%, and the other 42 together 15%.", "These are the 8 modes with the largest shares of the heat on this mesh of 539 wavevectors, each with its number of equivalent wavevectors, its frequency, speed and lifetime, and their joint share: branch 3 at q = (1/11, 1/7, 0), ×4, 62 cm⁻¹, 5.3 km/s, 1.8 ps, 4.8%; branch 3 at q = (1/11, 0, 0), ×2, 51 cm⁻¹, 6.0 km/s, 2.2 ps, 4.6%; branch 3 at q = (0, 1/7, 0), ×2, 36 cm⁻¹, 4.5 km/s, 3.5 ps, 3.8%; branch 3 at q = (0, 0, 1/7), ×2, 33 cm⁻¹, 4.3 km/s, 3.1 ps, 2.8%; branch 2 at q = (0, 1/7, 0), ×2, 24 cm⁻¹, 3.0 km/s, 5.6 ps, 2.7%; branch 3 at q = (0, 1/7, 1/7), ×4, 47 cm⁻¹, 3.8 km/s, 2.1 ps, 2.6%; branch 2 at q = (1/11, 1/7, 0), ×4, 33 cm⁻¹, 2.7 km/s, 3.2 ps, 2.2%; branch 2 at q = (1/11, 0, 0), ×2, 26 cm⁻¹, 3.0 km/s, 3.9 ps, 2.1%. The modes nearest Γ also stand for the longer waves that the mesh misses, so their shares, and those of the lowest frequencies, depend on the mesh. The four-phonon rates are sampled at random, so the lifetime and share of a mode that is scattered mostly that way can be far off.", "It would be 28% higher without four-phonon scattering, the same with one isotope of each element, and the same by relaxation times, which treat every collision as resisting the flow. Tunnelling between modes gives 85% of it, or 2.0 W/(m K), which is left out of the shares of the heat above. Our own correction for the longest sound waves, which phono3py's mesh samples poorly, gives 3% of the conductivity. In grains of 100 nm, whose walls scatter every phonon, it is 2.36 W/(m K), or 99% as much. Of the heat in those grains, tunnelling aside, half is carried below 61 cm⁻¹ and nine tenths below 215, and the lowest three branches carry 73%. Tunnelling isn't calculated again for the mean values without four-phonon scattering, with one isotope of each element and in grains, but is held at 2.0 W/(m K).", "By the fitted force constants, the lowest optical mode at Γ is 99 cm⁻¹, moving the atoms mostly along a, with 90% of its kinetic energy on Sr; and the lowest mode of the waves that double the cell, at q = (0, 1/2, 0), is 41 cm⁻¹, moving the atoms mostly along c, with 70% of its kinetic energy on Sr and 28% on O (12% on O2).", "At 600 K its phonons are strongly damped. Heat then also shifts their frequencies, which is left out, and can change the value by a third or more. The widths and the four-phonon share may be too high, and the conductivity too low, since the crystal has stiff bonds, with phonons up to 3776 cm⁻¹, and where such bonds swing, as in a molecular ion, this method can overstate four-phonon scattering. Hydrogen's zero-point motion is large, and its effect on the force constants is left out. In our test, r²SCAN gave LiH 1.5 times its measured conductivity, and NaH 3 times a pressed pellet's.", "A separate calculation of its harmonic spectrum, by frozen waves, found no imaginary mode at its own wavevectors.", "The remaining notes are on the crystal's structure and ground state.", "Learned potentials relaxed some other structures of this formula and put them higher, and DFT didn't calculate them, so one may still be lower."]}, "run_times": {"this_property": ["Drawing of randomly displaced supercells: 2 s on 4 vCPUs (AMD EPYC).", "r²SCAN+rVV10 single point, 18 runs: from 10 s to 13 s (both of those: 48 atoms, 2×2×2 k-mesh) on 4 vCPUs (AMD EPYC), summing to 3.5 min.", "r²SCAN+rVV10 single point, 72 runs: from 6 s (80 atoms, 4 k-points) to 16 s (80 atoms, 8 k-points) on 16 vCPUs (AMD EPYC), summing to 11 min.", "r²SCAN DFPT permittivity and Born charges with their ground state (16 atoms, 60 k-points, further k-points of its own for the field's response): 9 s on 16 vCPUs (AMD EPYC).", "phono3py and FourPhonon, phonon Boltzmann transport with three-phonon scattering and randomly sampled four-phonon processes, after a fit of force constants to given forces (16 atoms, 539 three-phonon q-points): 3.7 min on 16 vCPUs (Intel Xeon).", "Together these used 4.2 vCPU-hours."]}}